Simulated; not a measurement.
{"material": "amorphous Sr₀.₉Si₀.₁O₁.₁ on 4H-SiC", "family": "amorphous insulators on GaN and silicon carbide", "design": {"channel": "4H-SiC", "host": "Sr", "guest": "Si", "share": 0.1, "nitrogen": 0}, "what": "one cell of amorphous Sr₀.₉Si₀.₁O₁.₁", "formula": "Sr44O54Si5", "method": "Quenched from the melt with the learned potential PET-MAD, which also gave the vibrations, and relaxed with its cell in r²SCAN (our DFT code). The gap with vibrations is from one snapshot, so its difference from the gap at rest is noisy. A gap is at Γ. It passes over one filled level for every 20 anions, and up to as many empty ones that are spread over fewer than ten atoms. Our DFT code is version 0.2.0, and VASP is version 6.6.1, in our patched build r10. PET-MAD gives forces in two ways, as the gradient of its energy and by a quicker direct prediction, which needn't agree with it. This cell was quenched with the gradient, and the glasses in the method's own check against measurements with the direct forces. The optical permittivity is from r²SCAN in VASP.", "check_against_measurements": {"summary": "Barriers for holes were compared with 18 photoemission values from three groups, mostly of simple oxides on GaN. A change of insulator within one group's values was 0.63 eV off, against 1.03 eV for predicting no change, but among the metal oxides alone it was hardly better than predicting no change. Barriers for electrons failed the same check (1.6 eV off, no better than no change), and oxynitrides, the interface's own dipole and the other properties are unchecked.", "properties": {"barrier for holes": {"bar": "missed, with an error in a change of 0.63 eV, where 0.5 was allowed and predicting no change gives 1.03", "least_change_taken_as_resolved": "0.65 eV"}}, "failed": {"barrier for electrons": "an error in a change of 1.63 eV, against a bar of 0.50 and 1.60 for predicting no change"}}, "known_limit": "Against 12 measured cases on GaN and SiC, ten of this method's conduction edges were within about 0.8 eV, as often high as low. MgO's was about 3 eV too low, and that of an oxide of Al and Ti 1.5 eV too high. So a change in the barrier for electrons between insulators was no better than predicting none.", "caveats": ["By our own rule, a cell is partly crystallised if its cations' strongest Bragg peak is over half a perfect crystal's. Glassy ones have 0.15 to 0.4 of it, and some lie between.", "The hybrid's gaps of these glasses can miss those of real films by about 2 eV either way. Silica's is 9.9 eV against a measured 8.9 (Afanas'ev and Stesmans, 2000), and MgO's barriers on GaN are 2.3 eV for holes and 0.1 for electrons, against a measured 1.2 and 2.8 (Supardan and colleagues, 2019)."], "quench_ps": 13.8, "partly_crystallised": false, "density_g_cm3": 4.152, "optical_permittivity_zz": 3.152, "gap_ev": {"r2scan": 2.732, "hse06": 3.69, "dielectric_dependent_pbe0": 4.986, "dielectric_dependent_pbe0_with_vibrations": 4.838}, "cations": {"Si": {"anions_around": 4.0, "median_bond_angstrom": 1.641}, "Sr": {"anions_around": 5.318, "median_bond_angstrom": 2.506}}, "largest_force_left_ev_angstrom": 0.04, "structure_from_learned_potential": {"lattice_angstrom": [[12.504, 0.0, 0.0], [0.0, 12.504, 0.0], [0.0, 0.0, 12.504]], "sites_fractional": [["Si", 0.1162, 0.0604, 0.6346], ["Sr", 0.8347, 0.2023, 0.0075], ["O", 0.2679, 0.5062, 0.505], ["Sr", 0.8762, 0.4583, 0.5709], ["O", 0.124, 0.1797, 0.5789], ["O", 0.2149, 0.7662, 0.4294], ["O", 0.6673, 0.5194, 0.9874], ["Sr", 0.2407, 0.6024, 0.0765], ["O", 0.9169, 0.6427, 0.6162], ["O", 0.4463, 0.5949, 0.085], ["Si", 0.4431, 0.5997, 0.215], ["O", 0.3385, 0.5452, 0.8216], ["Sr", 0.4562, 0.0975, 0.3206], ["O", 0.9617, 0.256, 0.1602], ["Sr", 0.8004, 0.9772, 0.4569], ["Sr", 0.5621, 0.1021, 0.0633], ["Sr", 0.4106, 0.3625, 0.3205], ["Sr", 0.6299, 0.2049, 0.5484], ["O", 0.1591, 0.9779, 0.2639], ["O", 0.0142, 0.0147, 0.0393], ["Sr", 0.7049, 0.4106, 0.8315], ["O", 0.1255, 0.9735, 0.5398], ["Sr", 0.9471, 0.0642, 0.2168], ["O", 0.0411, 0.4388, 0.7218], ["O", 0.7909, 0.8061, 0.5569], ["Sr", 0.9078, 0.1898, 0.5778], ["Sr", 0.2045, 0.4189, 0.8536], ["O", 0.8315, 0.058, 0.8784], ["O", 0.774, 0.3168, 0.467], ["O", 0.2945, 0.3242, 0.707], ["O", 0.3315, 0.5467, 0.2591], ["Si", 0.5216, 0.8772, 0.8267], ["O", 0.1621, 0.429, 0.1186], ["Sr", 0.4592, 0.8119, 0.072], ["O", 0.2784, 0.7938, 0.0318], ["Sr", 0.7115, 0.2038, 0.287], ["Sr", 0.5284, 0.9547, 0.5698], ["Sr", 0.5016, 0.5761, 0.8957], ["O", 0.0037, 0.309, 0.8914], ["O", 0.2169, 0.0466, 0.7158], ["O", 0.9058, 0.5494, 0.1864], ["Sr", 0.8508, 0.9265, 0.7258], ["Sr", 0.0518, 0.8794, 0.3984], ["O", 0.5228, 0.2356, 0.2081], ["O", 0.9404, 0.718, 0.4235], ["O", 0.5389, 0.7645, 0.8929], ["Sr", 0.1692, 0.4533, 0.3188], ["Sr", 0.6257, 0.7017, 0.6326], ["O", 0.8734, 0.7918, 0.8648], ["O", 0.5378, 0.5262, 0.2668], ["O", 0.4716, 0.7676, 0.547], ["Sr", 0.1527, 0.3694, 0.5802], ["Sr", 0.0563, 0.1117, 0.8771], ["Sr", 0.7289, 0.6986, 0.9303], ["Sr", 0.1071, 0.6374, 0.5356], ["Sr", 0.6489, 0.4537, 0.4138], ["Sr", 0.7151, 0.5719, 0.1658], ["O", 0.4038, 0.8825, 0.7705], ["O", 0.7434, 0.0735, 0.1367], ["Sr", 0.9931, 0.4701, 0.0362], ["O", 0.7565, 0.0758, 0.622], ["O", 0.1177, 0.5895, 0.9331], ["Sr", 0.9969, 0.6564, 0.7968], ["O", 0.3641, 0.0151, 0.4679], ["O", 0.6294, 0.0582, 0.4009], ["Sr", 0.6612, 0.0969, 0.7981], ["O", 0.5264, 0.9782, 0.9133], ["O", 0.4814, 0.9661, 0.1882], ["Sr", 0.9044, 0.3857, 0.2936], ["Sr", 0.4093, 0.4624, 0.6512], ["Sr", 0.1606, 0.2441, 0.1261], ["Sr", 0.6764, 0.9109, 0.23], ["O", 0.0028, 0.0524, 0.6965], ["O", 0.6212, 0.887, 0.742], ["O", 0.5004, 0.1235, 0.6813], ["Sr", 0.5854, 0.3747, 0.0936], ["O", 0.153, 0.7349, 0.6925], ["O", 0.2423, 0.271, 0.3176], ["O", 0.8601, 0.3265, 0.7255], ["O", 0.8621, 0.9035, 0.2852], ["O", 0.4967, 0.3351, 0.4863], ["Sr", 0.3692, 0.6519, 0.4365], ["Si", 0.8511, 0.6966, 0.5168], ["Si", 0.9497, 0.3867, 0.8002], ["Sr", 0.1476, 0.1218, 0.3949], ["O", 0.7183, 0.3877, 0.235], ["O", 0.7424, 0.7635, 0.1136], ["O", 0.4462, 0.7235, 0.2551], ["O", 0.5928, 0.5307, 0.7257], ["O", 0.948, 0.0958, 0.4091], ["O", 0.8865, 0.485, 0.8606], ["Sr", 0.9085, 0.7316, 0.2286], ["Sr", 0.3492, 0.185, 0.5877], ["O", 0.7582, 0.6073, 0.4836], ["O", 0.0224, 0.4384, 0.449], ["Sr", 0.324, 0.8806, 0.3198], ["Sr", 0.2749, 0.8655, 0.6065], ["Sr", 0.1915, 0.9609, 0.0737], ["Sr", 0.8541, 0.9237, 0.0062], ["Sr", 0.3601, 0.0802, 0.8339], ["Sr", 0.2633, 0.7206, 0.8418], ["O", 0.2343, 0.1279, 0.9769], ["O", 0.6487, 0.2514, 0.9495]]}, "structure_after_r2scan": {"lattice_angstrom": [[12.475, 0.103, 0.249], [0.103, 12.428, -0.225], [0.249, -0.225, 12.544]], "sites_fractional": [["Si", 0.1186, 0.0619, 0.6367], ["Sr", 0.8251, 0.2053, 0.0157], ["O", 0.2805, 0.4986, 0.4874], ["Sr", 0.8734, 0.4626, 0.5713], ["O", 0.1266, 0.1809, 0.5825], ["O", 0.2182, 0.7677, 0.4286], ["O", 0.671, 0.5113, 0.9914], ["Sr", 0.2541, 0.5892, 0.0566], ["O", 0.9186, 0.6508, 0.6088], ["O", 0.4627, 0.586, 0.0881], ["Si", 0.4399, 0.6008, 0.2157], ["O", 0.3385, 0.5428, 0.8483], ["Sr", 0.4572, 0.1023, 0.3303], ["O", 0.9572, 0.2519, 0.1631], ["Sr", 0.7981, 0.9786, 0.4562], ["Sr", 0.557, 0.1035, 0.0694], ["Sr", 0.3969, 0.3739, 0.3421], ["Sr", 0.6296, 0.2086, 0.5561], ["O", 0.1567, 0.9764, 0.2611], ["O", 0.0112, 0.0022, 0.0389], ["Sr", 0.7034, 0.4002, 0.8341], ["O", 0.1315, 0.9722, 0.541], ["Sr", 0.9472, 0.0618, 0.2179], ["O", 0.0405, 0.4442, 0.7163], ["O", 0.7887, 0.81, 0.5521], ["Sr", 0.9095, 0.1879, 0.5822], ["Sr", 0.1975, 0.4169, 0.8482], ["O", 0.8304, 0.0617, 0.8815], ["O", 0.7728, 0.3186, 0.4654], ["O", 0.2898, 0.3377, 0.6965], ["O", 0.3224, 0.5534, 0.2479], ["Si", 0.5271, 0.8722, 0.8288], ["O", 0.1591, 0.4268, 0.1062], ["Sr", 0.4677, 0.8096, 0.0708], ["O", 0.2882, 0.7865, 0.0307], ["Sr", 0.7047, 0.2094, 0.2889], ["Sr", 0.532, 0.9518, 0.5704], ["Sr", 0.5097, 0.5733, 0.8964], ["O", 0.0005, 0.3171, 0.885], ["O", 0.2183, 0.0492, 0.7166], ["O", 0.9003, 0.5514, 0.1864], ["Sr", 0.8523, 0.9256, 0.723], ["Sr", 0.0508, 0.8842, 0.4005], ["O", 0.5203, 0.2401, 0.2178], ["O", 0.943, 0.7202, 0.4145], ["O", 0.5552, 0.7591, 0.8874], ["Sr", 0.1614, 0.4613, 0.3031], ["Sr", 0.6301, 0.7003, 0.6382], ["O", 0.875, 0.7937, 0.8561], ["O", 0.5251, 0.5309, 0.2831], ["O", 0.4758, 0.7614, 0.5535], ["Sr", 0.1553, 0.3727, 0.5661], ["Sr", 0.0492, 0.1091, 0.8816], ["Sr", 0.747, 0.6799, 0.9261], ["Sr", 0.1076, 0.6385, 0.525], ["Sr", 0.6451, 0.4564, 0.4185], ["Sr", 0.7095, 0.5766, 0.1704], ["O", 0.4068, 0.8727, 0.78], ["O", 0.7385, 0.0749, 0.1384], ["Sr", 0.9911, 0.4754, 0.0311], ["O", 0.7563, 0.0798, 0.6255], ["O", 0.111, 0.5955, 0.9326], ["Sr", 0.0035, 0.6563, 0.7881], ["O", 0.3676, 0.0114, 0.4711], ["O", 0.6289, 0.0618, 0.4057], ["Sr", 0.658, 0.0942, 0.8026], ["O", 0.5267, 0.9733, 0.9192], ["O", 0.4813, 0.9676, 0.1919], ["Sr", 0.8992, 0.392, 0.2944], ["Sr", 0.4132, 0.4638, 0.6472], ["Sr", 0.1582, 0.2419, 0.127], ["Sr", 0.6749, 0.9124, 0.2305], ["O", 0.0036, 0.0543, 0.6997], ["O", 0.6226, 0.8898, 0.7384], ["O", 0.497, 0.1191, 0.6889], ["Sr", 0.5752, 0.3807, 0.1026], ["O", 0.164, 0.7247, 0.6862], ["O", 0.2322, 0.2766, 0.3163], ["O", 0.8609, 0.3312, 0.7225], ["O", 0.8575, 0.9053, 0.2822], ["O", 0.4964, 0.3353, 0.4947], ["Sr", 0.3756, 0.655, 0.4348], ["Si", 0.853, 0.6994, 0.5098], ["Si", 0.948, 0.3938, 0.7957], ["Sr", 0.1483, 0.1223, 0.3956], ["O", 0.714, 0.3923, 0.2372], ["O", 0.7472, 0.7619, 0.1086], ["O", 0.4451, 0.7274, 0.2529], ["O", 0.5982, 0.522, 0.7236], ["O", 0.9559, 0.0847, 0.4141], ["O", 0.8816, 0.4955, 0.8574], ["Sr", 0.9169, 0.7356, 0.2178], ["Sr", 0.3448, 0.1783, 0.6011], ["O", 0.762, 0.6075, 0.4805], ["O", 0.023, 0.4468, 0.4455], ["Sr", 0.3227, 0.8825, 0.3147], ["Sr", 0.2777, 0.8623, 0.605], ["Sr", 0.1889, 0.9527, 0.0709], ["Sr", 0.8474, 0.923, 0.0029], ["Sr", 0.3596, 0.0659, 0.84], ["Sr", 0.2646, 0.7212, 0.8419], ["O", 0.2277, 0.1204, 0.9785], ["O", 0.6417, 0.2493, 0.955]]}, "run_times": ["r²SCAN and HSE06 on the channel's crystal in our DFT code (8 atoms): 8 s on 16 vCPUs (Intel Xeon).", "melt and quench of the insulator on the channel with PET-MAD, 10 runs (277 atoms): 716 to 1,211 s each on 16 vCPUs (AMD EPYC).", "r²SCAN relaxation of the stack in our DFT code, 10 runs (373 atoms): 279 to 687 s each on 16 vCPUs (AMD EPYC, Intel Xeon).", "melt, quench and vibrations of the glass with PET-MAD, on its energy's gradient, 6 runs (103 atoms): 3,104 to 3,856 s each on 4 vCPUs (AMD EPYC).", "r²SCAN relaxation of the glass in our DFT code, 6 runs (103 atoms): 113 to 494 s each on 16 vCPUs (AMD EPYC).", "levels of the glass in our DFT code, once with HSE06 and twice with dielectric-dependent PBE0, 6 runs (103 atoms): 228 to 914 s each on 16 vCPUs (AMD EPYC, Intel Xeon)."]}